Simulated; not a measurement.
{"formula": "Sc2Pd4InSn", "space_group": "R-3m", "property": "orbital make-up of the electronic states", "method": {"name": "r²SCAN, with Löwdin's projections of the states", "program": "our DFT code", "known_error": "In our tests on 61 crystals, our DFT code and VASP agreed within 0.05 eV on a centre and 1 point on a share nine times in ten, but another choice of orbitals often changes a share by 10 to 60% of itself, and typically moves a centre by 0.1 eV, or by 0.3 for an early metal's d and 0.7 for a metal's p."}, "notes": ["Our DFT code projects the states on free atoms' orbitals, made orthogonal by Löwdin's method, and our own script averages over energy, so counts and shares are approximate.", "A shell's centre is the mean energy of the middle 80% of its filled states, over all its element's atoms, and its marks are the means around their 10% and 90% points. Its count includes its share of the bonds, so a formally empty shell has one too.", "Energies are from the Fermi level, and states are counted down to −12 eV, or −17 for Sc 3d, In 5s, In 5p, Sn 5s and Sn 5p. A shell may have gaps between its marks, so its centre is a mean and needn't be a level. Weight in a distant band can pull a mark far out, and the centre too.", "Densities of states are of both spins, and are converged to about 5%, except beside narrow peaks and in dips. Those at the Fermi level are averaged over about 0.1 eV, so beside a steep edge they take in its tail.", "The rest of the states lies in shells that aren't named, such as most elements' outer s, or in no orbital, as between the atoms. Most metals' empty p shells aren't projected on, so their neighbours' counts and shares take in part of that weight.", "The d shell of Sc is wide enough to take in part of the neighbours' states, so its weight in the filled states and at the Fermi level can be too high.", "These states are calculated without spin–orbit coupling, which would split In 5p and Sn 5p."], "structure": {"cell": {"a": 4.619, "c": 22.645}, "sites": [["Sc", "6c", 0, 0, 0.2505], ["Pd", "6c", 0, 0, 0.1252], ["Pd", "6c", 0, 0, 0.3754], ["In", "3a", 0, 0, 0], ["Sn", "3b", 0, 0, 0.5]], "relaxed_in": "r²SCAN", "starting_structure": "a calculated one from the Alexandria database"}, "values": {"filled_shells": {"Sc 3d": {"electrons_per_atom": 1.7, "centre_eV": -2.61, "lower_mark_eV": -5.5, "upper_mark_eV": -0.3}, "Pd 4d": {"electrons_per_atom": 9.3, "centre_eV": -3.47, "lower_mark_eV": -4.7, "upper_mark_eV": -2.1}, "In 5s": {"electrons_per_atom": 1.2, "centre_eV": -6.38, "lower_mark_eV": -7.7, "upper_mark_eV": -1.8}, "In 5p": {"electrons_per_atom": 2.5, "centre_eV": -3.01, "lower_mark_eV": -5.3, "upper_mark_eV": -0.5}, "Sn 5s": {"electrons_per_atom": 1.4, "centre_eV": -8.2, "lower_mark_eV": -9.4, "upper_mark_eV": -2.4}, "Sn 5p": {"electrons_per_atom": 3.1, "centre_eV": -3.42, "lower_mark_eV": -5.5, "upper_mark_eV": -0.6}}, "states_at_the_fermi_level_per_eV_per_atom": 0.47, "mean_states_per_eV_per_atom_in_ranges_from_the_fermi_level": {"−1.5 to 0 eV": 0.48, "−0.3 to 0 eV": 0.41, "0 to 0.3 eV": 0.49, "0 to 1.5 eV": 0.41}, "shares_at_the_fermi_level_percent": {"Sc 3d": 34, "Pd 4d": 25, "In 5p": 18, "Sn 5p": 10, "Sn 5s": 1, "In 5s": 1, "the rest": 10}, "states_at_the_fermi_level_per_eV_per_atom_of_its_element": {"Sc 3d": 0.63, "Pd 4d": 0.24, "In 5s": 0.044, "In 5p": 0.67, "Sn 5s": 0.046, "Sn 5p": 0.39}}, "ground_state": {"method": "r²SCAN", "program": "our DFT code", "energy_above_hull_meV_per_atom": 0, "magnetic_order": "none"}, "notes_on_the_results": {"notes": ["Within 1.5 eV of the Fermi level the density of states, per eV and atom and averaged over about 0.1 eV, is highest (0.86) at −1.00 eV. It stays above half of that from −1.18 to −0.28 eV. Within 1.5 eV of the Fermi level it is lowest (0.16) at −1.35 eV."]}, "run_times": {"this_property": ["Our DFT code, r²SCAN single point with density of states (8 atoms, 9×9×9 k-mesh, 17×17×17 k-mesh for the density of states): 25 s on 16 vCPUs (AMD EPYC)."]}}